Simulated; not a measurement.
{"formula": "SrPdScSe3", "space_group": "Cmcm", "property": "orbital make-up of the electronic states", "method": {"name": "r²SCAN, with Löwdin's projections of the states", "program": "our DFT code", "known_error": "In our tests on 61 crystals, our DFT code and VASP agreed within 0.05 eV on a centre and 1 point on a share nine times in ten, but another choice of orbitals often changes a share by 10 to 60% of itself, and typically moves a centre by 0.1 eV, or by 0.3 for an early metal's d and 0.7 for a metal's p."}, "notes": ["Our DFT code projects the states on free atoms' orbitals, made orthogonal by Löwdin's method, and our own script averages over energy, so counts and shares are approximate.", "A shell's centre is the mean energy of the middle 80% of its filled states, over all its element's atoms, and its marks are the means around their 10% and 90% points. Its count includes its share of the bonds, so a formally empty shell has one too.", "Energies are from the Fermi level, and states are counted down to −12 eV, or −17 for Sc 3d and Se 4p. A shell may have gaps between its marks, so its centre is a mean and needn't be a level. Weight in a distant band can pull a mark far out, and the centre too.", "Densities of states are of both spins, and are converged to about 5%, except beside narrow peaks and in dips. Those at the Fermi level are averaged over about 0.1 eV, so beside a steep edge they take in its tail.", "The rest of the states lies in shells that aren't named, such as most elements' outer s, or in no orbital, as between the atoms. Most metals' empty p shells aren't projected on, so their neighbours' counts and shares take in part of that weight.", "The empty d shell of Sr is projected on for the shares, and not for the counts.", "The d shells of Sr and Sc are wide enough to take in part of the neighbours' states, so their weight in the filled states and at the Fermi level can be too high.", "These states are calculated without spin–orbit coupling, which would split Se 4p."], "structure": {"cell": {"a": 3.94, "b": 13.885, "c": 10.134}, "sites": [["Sr", "4c", 0, 0.2408, 0.25], ["Pd", "4c", 0, 0.5255, 0.25], ["Sc", "4a", 0, 0, 0], ["Se", "4c", 0, 0.9166, 0.25], ["Se", "8f", 0, 0.364, 0.5506]], "relaxed_in": "r²SCAN", "starting_structure": "a calculated one from the Open Quantum Materials Database"}, "values": {"filled_shells": {"Pd 4d": {"electrons_per_atom": 9.2, "centre_eV": -2.59, "lower_mark_eV": -4.5, "upper_mark_eV": -0.5}, "Sc 3d": {"electrons_per_atom": 1.7, "centre_eV": null, "lower_mark_eV": null, "upper_mark_eV": -0.6}, "Se 4p": {"electrons_per_atom": 4.9, "centre_eV": -2.96, "lower_mark_eV": -4.7, "upper_mark_eV": -0.7}}, "states_at_the_fermi_level_per_eV_per_atom": 0.53, "mean_states_per_eV_per_atom_in_ranges_from_the_fermi_level": {"−1.5 to 0 eV": 0.72, "−0.3 to 0 eV": 0.79, "0 to 0.3 eV": 0.35, "0 to 1.5 eV": 0.12}, "shares_at_the_fermi_level_percent": {"Se 4p": 49, "Pd 4d": 37, "Sc 3d": 7, "Sr 4d": 4, "the rest": 3}, "states_at_the_fermi_level_per_eV_per_atom_of_its_element": {"Sr 4d": 0.12, "Pd 4d": 1.17, "Sc 3d": 0.22, "Se 4p": 0.53}}, "ground_state": {"method": "r²SCAN", "program": "our DFT code", "energy_above_hull_meV_per_atom": 114, "magnetic_order": "none"}, "notes_on_the_results": {"notes": ["Part of Sc 3d lies far down, among the s bands, which pull its lower mark down to −7.9 eV, and can pull its centre too, which comes out at −2.56 eV, so neither is given as a value.", "Within 1.5 eV of the Fermi level the density of states, per eV and atom and averaged over about 0.1 eV, is highest (1.14) at −1.45 eV. It stays above half of that from −2.48 to −1.18 eV, which reaches beyond those 1.5 eV. Unaveraged, it is under 0.002, as in a gap or a very light band, from about +0.83 to +1.38 eV."]}, "run_times": {"this_property": ["Our DFT code, r²SCAN single point with density of states, 2 runs (12 atoms, 324 k-points, 2,023-point k-mesh for the density of states): 1.8 to 2.1 min each on 16 vCPUs (Intel Xeon).", "Of these, the runs added for the analysis of the shells (methods run: r²SCAN) used 29 vCPU-minutes.", "Of these, the runs added for the analysis of the Fermi level (methods run: r²SCAN) used 33 vCPU-minutes.", "A calculation may also rest on runs that weren't added for it."]}}